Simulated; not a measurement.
{"formula": "KTl2I3", "space_group": "Immm", "property": "relaxed structure and formation energy", "method": {"name": "r²SCAN+rVV10", "program": "our DFT code"}, "notes": ["A learned potential took the relaxation's first steps, and DFT finished it. No distortion of lower symmetry was looked for, except any that an order of spins or orbitals brings, so the crystal may be unstable against one.", "The values with spin–orbit coupling rest on a further run, with no atom moved. All the others leave it out. In our tests on six compounds, our DFT code and VASP differed by 0.01 eV per atom on average in the coupling's effect on the formation energy.", "The hull is built from a list of measured and predicted phases of these elements, in the same method. Most of those were relaxed by a learned potential and then loosely by DFT, which in a few left the potential's cell as it was.", "Without spin–orbit coupling, which lowers free atoms of Tl, Pb, Bi and Po, the cohesive energy is too high.", "A label such as I1 counts that element's sites, in the structure's order.", "The formation energy is relative to bcc K, hcp Tl and solid I₂.", "Our list of phases has no other structure of this formula, so none was compared.", "Without spin–orbit coupling, the gap in r²SCAN+rVV10 of a halide of Tl or Pb is typically about 10% too narrow.", "With spin–orbit coupling a gap in r²SCAN+rVV10 is usually too narrow, so it needn't be nearer the real one than the gap without."], "values": {"formation_energy_eV_per_atom": -1.032, "energy_above_hull_meV_per_atom": 15, "cohesive_energy_eV_per_atom": 2.7, "band_gap_eV": 2.93, "gap_is_direct": false, "least_direct_gap_eV": 3.02, "density_g_per_cm3": 5.41, "volume_Å3_per_atom": 42.39, "magnetic_order": "none", "formation_energy_with_spin_orbit_eV_per_atom": -0.97, "band_gap_with_spin_orbit_eV": 2.52, "least_direct_gap_with_spin_orbit_eV": 2.52, "dimensions_of_bonding": 3, "is_polar": false, "nearest_neighbours_Å": {"K–I": 3.48, "Tl–I": 3.48}, "neighbours": {"K": "6 I at 3.48 Å [KI₆ octahedron]", "Tl": "6 I (2 at 3.48, 2 at 3.49 and 2 at 3.50 Å) [TlI₆ octahedron]", "I1": "2 K at 3.48 Å and 4 Tl at 3.49 Å", "I2": "2 K at 3.48 Å and 4 Tl (2 at 3.48 and 2 at 3.50 Å)"}, "lowest_mixture_of_other_formulas": [{"formula": "TlI", "space_group": "Cmcm", "share_of_atoms": 0.667, "formation_energy_eV_per_atom": -0.724, "structure_is_from": "the Materials Project"}, {"formula": "KI", "space_group": "Fm-3m", "share_of_atoms": 0.333, "formation_energy_eV_per_atom": -1.693, "structure_is_from": "the Materials Project"}], "energy_above_that_mixture_meV_per_atom": 15}, "structure": {"cell": {"a": 4.922, "b": 6.966, "c": 14.838}, "sites": [["K", "2a", 0, 0, 0], ["Tl", "4i", 0, 0, 0.3333], ["I", "2d", 0.5, 0, 0.5], ["I", "4j", 0.5, 0, 0.1659]], "relaxed_in": "r²SCAN+rVV10", "before_relaxation": {"source": "a calculated one from the Alexandria database", "space_group": "Immm", "cell": {"a": 5.034, "b": 7.098, "c": 15.102}, "sites": [["K", "2a", 0, 0, 0], ["Tl", "4i", 0, 0, 0.3336], ["I", "2d", 0.5, 0, 0.5], ["I", "4j", 0.5, 0, 0.1668]]}}, "notes_on_the_results": {"notes": ["Through its 6 I, Tl shares edges with 7 Tl, and corners with 4 Tl (Tl–I–Tl 180°). That count leaves out K.", "The relaxed crystal is itself among the listed phases, one from Alexandria.", "No moments survive from a start with parallel spins.", "The band gap is indirect, from a point near k = (0, 0.56, 0) to the zone-boundary point k = (0, 0.5, 0.5). At their nearest, the two edges' k-points lie 0.22 Å⁻¹ apart. The least direct gap lies at a point near k = (0, 0.55, 0.16). Here k is in the reciprocal axes of the conventional cell."], "on_the_method": {"known_error": "On compounds with a large volume per atom in our tests, it missed measured formation enthalpies by 0.06 eV per atom and volumes by 1.7% on average. Its competing phases and elements may have used any of our builds. Put on one zero, their energies agreed within 0.13 meV per atom in nine of ten, but about one magnetic run in fifty ended in another state."}}, "run_times": {"relaxation_and_ground_state": ["The learned potential PET-MAD, first guess at the structure, which DFT may not use (6 atoms): 12 s on 4 vCPUs (AMD EPYC).", "Our DFT code, r²SCAN+rVV10 single point, 2 runs (6 atoms): 4 s (24 k-points) and 6 s (48 k-points, spin-polarised) on 4 vCPUs (AMD EPYC).", "Our DFT code, r²SCAN+rVV10 relaxation (6 atoms, 48 k-points, 6 steps): 9 s on 4 vCPUs (AMD EPYC).", "Our DFT code, r²SCAN+rVV10 relaxation (6 atoms, 144 k-points, 4 steps): 6 s on 16 vCPUs (AMD EPYC).", "Our DFT code, r²SCAN+rVV10 single point with band energies, 5 runs (6 atoms, 48 k-points): from 5 s (bands at 10 k-points) to 7 s (bands at 43 k-points) on 4 vCPUs (AMD EPYC), summing to 29 s.", "Our DFT code, r²SCAN+rVV10+SOC single point with band energies (6 atoms, 24 k-points, bands at 9 k-points): 7 s on 4 vCPUs (AMD EPYC).", "Our DFT code, r²SCAN+rVV10+SOC single point with band energies (6 atoms, 24 k-points, with a search for the band edges over many further k-points): 7.1 min on 16 vCPUs (AMD EPYC).", "Together these used 2.0 vCPU-hours."]}}